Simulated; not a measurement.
{"formula": "MgMoO4", "space_group": "P2/c", "property": "relaxed structure and ground state", "method": {"name": "PBE+U (U = 4.38 eV on Mo)", "program": "dft", "in_general": "The crystal is relaxed with density functional theory in a plane-wave PAW code, using PBE+U, with spin. That is PBE, a GGA functional, with Dudarev's U of 2.4 eV on V, 2.8 eV on Cr, 3.9 eV on Mn, 3.5 eV on Fe, 3.32 eV on Co, 6.2 eV on Ni, 4.38 eV on Mo and 6.2 eV on W. DFT starts from a learned potential's guess (PET-MAD or PET-OMat) where that lies near the starting structure, and from the starting structure too where the guess goes far. A few collinear magnetic orders are tried wherever a moment survives, and the relaxation keeps the starting symmetry unless such an order, or an order of the orbitals, lowers it. All this is at 0 K, for perfectly ordered crystals, without zero-point energy, spin–orbit coupling or long-range dispersion forces. Each U acts on the metal's d orbitals, made orthogonal to its neighbours' orbitals. The values are those that Wang et al. use (2021, Sci. Rep. 11, 15496), but we refitted V's, Cr's and Fe's to measured enthalpies, since theirs act on other orbitals and are too strong on these. With a U the d electrons can settle in several states. So where a magnetic ion's electrons have a choice of orbitals, or a magnet has little or no gap, the DFT code searches for the lowest state within the cell. Where its orbitals have less symmetry than the crystal, the atoms are free to follow.", "caveats": ["The reference energies of O₂, F₂, Cl₂ and each metal with a U, and most values of U, were fitted to measured formation enthalpies, which may have included this crystal's.", "This is the dense wolframite form. The usual form is in C2/m, and is calculated apart."]}, "structure": {"cell": {"a": 4.741, "b": 5.765, "c": 4.935, "beta": 90.22}, "sites": [["Mg", "2e", 0, 0.1782, 0.25], ["Mo", "2f", 0.5, 0.6875, 0.25], ["O", "4g", 0.244, 0.1239, 0.5989], ["O", "4g", 0.2853, 0.3928, 0.0592]], "relaxed_in": "PBE+U (U = 4.38 eV on Mo)", "starting_structure": "a calculated one from the Materials Cloud three-dimensional crystals database, as copied in the data set Massive Atomic Diversity", "before_relaxation": {"space_group": "P2/c", "cell": {"a": 4.697, "b": 5.69, "c": 4.884, "beta": 90.06}, "sites": [["Mg", "2e", 0, 0.1768, 0.25], ["Mo", "2f", 0.5, 0.6878, 0.25], ["O", "4g", 0.2428, 0.1214, 0.599], ["O", "4g", 0.2844, 0.3942, 0.0609]]}}, "values": {"volume_Å3_per_atom": 11.24, "density_g_per_cm3": 4.54, "formation_energy_eV_per_atom": -2.358, "band_gap_eV": 2.64, "least_direct_gap_eV": 2.69, "magnetic_order": "none"}, "notes_on_the_results": {"notes": ["Relaxed MgMoO₄: space group P2/c, 12 atoms in the primitive cell, 11.24 Å³ per atom, 4.54 g/cm³", "Neighbours: Mg has 6 O (2 at 2.06, 2 at 2.09 and 2 at 2.22 Å) [MgO₆ octahedron, angles 77 to 106°]. Mo has 6 O (2 at 1.79, 2 at 1.90 and 2 at 2.19 Å) [MoO₆ octahedron, uneven bonds, angles 73 to 105°]. O1 has 1 Mo at 1.79 Å and 2 Mg at 2.09 and 2.22 Å. O2 has 2 Mo at 1.90 and 2.19 Å and 1 Mg at 2.06 Å. The shortest Mg–Mg distance is 3.21 Å, Mo–Mo 3.28 Å and Mg–Mo 3.50 Å.", "Formation energy: −2.358 eV per atom, from hcp Mg (space group P6_3/mmc), Mo's fitted energy and O₂'s fitted energy.", "Magnetism: no moments survive from a start with parallel spins.", "Occupations of the d shells' natural orbitals, out of 1 for each spin, with U = 4.38 eV on Mo: Mo, 0.42, 0.41, 0.39, 0.37, 0.36 in both spins.", "Band gap (PBE+U): 2.64 eV, indirect, from the zone-boundary point k = (0.5, 0, 0) to the zone-boundary point k = (0, 0.5, 0). The least direct gap is 2.69 eV, at the zone-boundary point k = (0, 0.5, 0). Here k is in the reciprocal axes of the conventional cell."]}, "run_times": {"this_calculation": ["PBE+U single point, 2 runs (12 atoms): 16 s (72 k-points, spin-polarised) and 19 s (300 k-points) on 4 vCPUs (Intel Xeon).", "PBE+U relaxation (12 atoms, 72 k-points, 8 steps): 25 s on 4 vCPUs (Intel Xeon).", "PBE+U single point with band energies (12 atoms, 300 k-points, bands at 139 k-points): 5 s on 16 vCPUs (AMD EPYC).", "PBE+U single point with band energies, 2 runs (12 atoms, 300 k-points): 12 s (bands at 17 k-points) and 13 s (bands at 20 k-points) on 4 vCPUs (Intel Xeon).", "Together these used 7.0 vCPU-minutes."]}}